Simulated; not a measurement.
{"formula": "Nb2NiS5", "space_group": "Cmcm", "property": "orbital make-up of the electronic states", "method": {"name": "r²SCAN+rVV10, with Löwdin's projections of the states", "program": "our DFT code", "known_error": "In our tests on 61 crystals, our DFT code and VASP agreed within 0.05 eV on a centre and 1 point on a share nine times in ten, but another choice of orbitals often changes a share by 10 to 60% of itself, and typically moves a centre by 0.1 eV, or by 0.3 for an early metal's d and 0.7 for a metal's p."}, "notes": ["Our DFT code projects the states on free atoms' orbitals, made orthogonal by Löwdin's method, and our own script averages over energy, so counts and shares are approximate.", "A shell's centre is the mean energy of the middle 80% of its filled states, over all its element's atoms, and its marks are the means around their 10% and 90% points. Its count includes its share of the bonds, so a formally empty shell has one too.", "Energies are from the Fermi level, and states are counted down to −12 eV, or −17 for Nb 4d and S 3p. A shell may have gaps between its marks, so its centre is a mean and needn't be a level. Weight in a distant band can pull a mark far out, and the centre too.", "Densities of states are of both spins, and are converged to about 5%, except beside narrow peaks and in dips. Those at the Fermi level are averaged over about 0.1 eV, so beside a steep edge they take in its tail.", "The rest of the states lies in shells that aren't named, such as most elements' outer s, or in no orbital, as between the atoms. Most metals' empty p shells aren't projected on, so their neighbours' counts and shares take in part of that weight."], "caution": "The crystal's structure or ground state is in some doubt; see the notes after the results.", "values": {"filled_shells": {"Ni 3d": {"electrons_per_atom": 8.7, "centre_eV": -2.39, "lower_mark_eV": -4.6, "upper_mark_eV": -0.8}, "Nb 4d": {"electrons_per_atom": 3.9, "centre_eV": null, "lower_mark_eV": null, "upper_mark_eV": -1.2}, "S 3p": {"electrons_per_atom": 4.4, "centre_eV": -3.58, "lower_mark_eV": -5.6, "upper_mark_eV": -1.3}}, "states_at_the_fermi_level_per_eV_per_atom": 0.14, "mean_states_per_eV_per_atom_in_ranges_from_the_fermi_level": {"−1.5 to 0 eV": 0.57, "−0.3 to 0 eV": 0.11, "0 to 0.3 eV": 0.18, "0 to 1.5 eV": 0.48}, "shares_at_the_fermi_level_percent": {"Nb 4d": 49, "S 3p": 29, "Ni 3d": 17, "the rest": 5}, "states_at_the_fermi_level_per_eV_per_atom_of_its_element": {"Ni 3d": 0.2, "Nb 4d": 0.28, "S 3p": 0.066}}, "structure": {"cell": {"a": 3.414, "b": 12.135, "c": 15.207}, "sites": [["Ni", "4c", 0, 0.2039, 0.25], ["Nb", "8f", 0, 0.274, 0.609], ["S", "4c", 0, 0.8231, 0.25], ["S", "8f", 0, 0.0883, 0.139], ["S", "8f", 0, 0.3547, 0.0474]], "relaxed_in": "r²SCAN+rVV10", "starting_structure": "a calculated one, made by putting other elements into a structure from the Materials Project or the Crystallography Open Database and relaxing it with the learned potential PET-OMat"}, "ground_state": {"method": "r²SCAN+rVV10", "program": "our DFT code", "energy_above_hull_meV_per_atom": 43, "magnetic_order": "none"}, "notes_on_the_results": {"notes": ["Part of Nb 4d lies far down, among the s bands, which pull its lower mark down to −9.9 eV, and can pull its centre too, which comes out at −3.94 eV, so neither is given as a value.", "Within 1.5 eV of the Fermi level the density of states, per eV and atom and averaged over about 0.1 eV, is highest (1.08) at the upper end of that range. Within 1.5 eV of the Fermi level it is lowest (0.098) at −0.10 eV.", "The remaining notes are on the crystal's structure and ground state.", "The ground state's bands, in r²SCAN+rVV10, touch or overlap only slightly, and that functional can close a real gap."]}, "run_times": {"this_property": ["Our DFT code, r²SCAN+rVV10 single point with density of states (16 atoms, 363 k-points, 2,000-point k-mesh for the density of states): 67 s on 16 vCPUs (AMD EPYC)."]}}